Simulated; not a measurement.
{"property": "capture of carriers at a defect's level", "host": "β-Si₃N₄", "formula": "Si3N4", "space_group": "P6_3/m", "defect": "Al on a site of Si next to an interstitial O", "symbol": "Al_Si–O_i", "level": "(+1/0)", "series": ["Capture at the levels of Al_Si–O_i in β-Si₃N₄", "Capture at the (+1/0) level of Al_Si in β-Si₃N₄, alone and with a neighbouring defect", "Capture at the (+1/0) level of O_i in β-Si₃N₄, alone and with a neighbouring defect"], "method": "Every value is calculated by DFT, and not measured, in our plane-wave PAW DFT code. Each is under its method's name: the screened hybrid HSE06; DD-r²SCAN, which is r²SCAN with a share of 1/ε∞ = 0.248 of unscreened exact exchange; the middle-range hybrid HISS; or plain r²SCAN, whose gap is too narrow. The cell has 168 sites, on r²SCAN's lattice, with one mean-value k-point and smooth cutoffs centred on 510 eV (HSE06 and HISS) and 540 eV (DD-r²SCAN and r²SCAN). Each charge's start came from a search of many sites, shapes and spins in r²SCAN and HSE06, on an earlier build. HSE06 relaxed those starts. To find two states that a downhill path joins, one charge's structure is then given the other charge and relaxed. Each method relaxed both states at those spins, and followed each along the line through the minima, with closed shells kept unpolarised. Lower electronic states were searched for at both minima's structures, and not at the other points. The points take a looser SCF tolerance than the default, which moved a test's energy by under 0.2 meV. Where the carrier leaves its orbital on the defect, the difference of the two curves is extended as a straight line. Levels have Kumagai and Oba's correction (Phys. Rev. B 89, 195205), and count from that method's own band edges. The ions beyond the cell are added, as a second vibration that a point charge displaces, to the relaxation energies, Huang–Rhys factors, light, barriers and cross-sections. Cross-sections follow Alkauskas, Yan and Van de Walle (Phys. Rev. B 90, 075202), on each method's anharmonic curves. All take HSE06's electron–phonon coupling with the bands within 26 meV of the edge, uncorrected for the cell's charge, and a point charge's Sommerfeld factor at HSE06's harmonic mean mass. That analysis is by our own code. There is no spin–orbit coupling, dispersion term, vibrational entropy or narrowing of the gap by vibrations.", "lab_check": {"result": "This kind missed most of the marks that were set before it was compared with measurements. Only its levels passed. The figures are HSE06's, mostly for Si, Ge and GaN, and no gate oxide or silicon nitride was checked.", "levels": "Passed in HSE06 and DD-r²SCAN, and missed in the other two. 55 of 57 were found, and missed by 0.13 eV on average (10% of the gap), and by up to 0.67. DD-r²SCAN's missed by 0.13, HISS's by 0.18 and r²SCAN's by 0.28. Differences within a host missed by 0.14 eV, which is 90% of their mean size, though those over 0.2 eV had the right sign in 93% of pairs. The only three in oxides (Ga₂O₃ and ZnO) were all about 0.4 eV too shallow (34 to 71% of their depth). HSE06's gaps of GaN and AlN are 8% too narrow, and the other hybrids' 5 to 16% too wide. Oxides' gaps may be further off.", "relaxation_energies": "Missed. 20 were too large by 0.17 eV on average (53% of the measured mean), as an offset and not a factor, and the other hybrids' were larger still. In GaN about 0.07 eV of that comes from how the measured ones are defined. Changes within a host were good to 28%, and those over 0.1 eV had the right sign in 96% of pairs. Ten phonon energies were 37% too low, largely as they leave out the ions beyond the cell.", "light": "Missed. All 16 energies were too low, by 0.45 eV on average (17%; DD-r²SCAN's missed by 12% and HISS's by 11%) and by up to 1.3 in ZnO, though changes over 0.2 eV within a host all had the right sign. Ten widths in GaN were within 11% on average, but their order was unreliable.", "cross_sections": "Missed badly. 30 of 44 got a value. The 16 that release under three times their relaxation energy were off by a median factor of 10, and by up to 10⁵. The other 14 were off by a median factor of about 6,000, and by up to 10¹⁰ or more, nearly all too low, as were all 7 at attractive centres.", "barriers": "Missed. The cross-sections' own had a value for only 11, which missed by 0.02 eV on average, or as much as their size. Of the 16 classical barriers on the curves, 8 were under 0.1 eV, and the rest were 0.12 to 2.3 eV. So a high barrier or a small cross-section here doesn't show that the real capture is slow."}, "known_error": "A random sample, of 69 levels of 25 defects, was repeated in HSE06 in a cell about twice as large, at one k-point. In gaps over 2 eV the levels moved by 0.3% of the gap on average, the relaxation energies by 1.5% of their mean and the barriers by 5% of theirs. In narrower gaps those were 1.3%, 7% and 27%, the last mostly in a few cases. Cross-sections typically moved under twofold, but at worst by over 10⁵ (in Ge). By the later, fuller set of those repeats, about one in nine distances between the minima, and one in seven Huang–Rhys factors, moved by 10% or more. Searching 26 crossings in all coordinates changed their barriers by about 20% of their mean, and lowered 5 by over 0.1 eV. In a small cell, VASP's HSE06 repeated 172 sums of the two relaxation energies to 0.3% of their mean in the wider gaps, and to 0.5% in the narrower. In one more it ended in another electronic state, and was 55% higher. A barrier that rests on an extended curve is rough. Searching 61 defects again, with three times the random moves, found a lower state at 7 of their 183 stable charges (4%).", "definitions": "Q is the mass-weighted distance along the straight line from the higher charge's minimum (x = 0) to the lower's (x = 1). A charge's relaxation energy is its energy at the other's structure above its own minimum. Its phonon energy is from the cell's curvature along Q about that minimum, and its Huang–Rhys factor counts the phonons in its relaxation. A barrier on the curves is the least classical energy at which the two states meet, with the carrier at its band's edge. Tunnelling or a crossing off the line can make a real activation energy far lower, and a repulsive centre's field adds to it. Marcus's is (released − λ)²/4λ, for the mean relaxation energy λ, where the two are within twofold. A capture is inverted if it releases more than the final charge's relaxation energy. Light's energies are vertical ones, between the level and that band's edge. They're given where they lie in the gap and both charges keep the carrier on the defect, and don't show that it glows. A width is at half height, for a Gaussian. It takes one vibration along the line for all those in the cell, and so is narrower than they would give wherever soft and stiff ones both take part. A cross-section is for direct capture by many phonons alone, into one final structure, and is the coefficient over √(3kT/m), with the density-of-states mass. It leaves out capture through excited or hydrogen-like states, other vibrations, Auger capture and light, so a real one can be far larger. The carrier is taken to be in its band, though many oxides trap holes by themselves. A host's atom between the sites, with an empty site beside it, has sometimes just swung aside by about 1 Å, with its bonds whole. A small v is a vacancy.", "notes_with_values_in_HSE06_unless_they_name_another_method": ["Some of these results are doubtful; see the notes after them."], "band_gap_eV": {"HSE06": 5.77, "DD-r²SCAN": 6.95, "HISS": 6.62, "r²SCAN": 4.99}, "level_above_valence_band_eV": {"HSE06": 0.06, "DD-r²SCAN": 0.61, "HISS": 0.34}, "distance_between_the_minima_u½Å": {"HSE06": 1.09, "DD-r²SCAN": 1.24, "HISS": 2.47}, "longest_move_of_an_atom_Å": {"HSE06": 0.11, "DD-r²SCAN": 0.12, "HISS": 0.33}, "part_of_each_relaxation_energy_from_ions_beyond_the_cell_eV": 0.21, "states": [{"charge": 1, "net_spin_μB": 2, "structure_in_HSE06": "One O lies between the sites, with 1 N at 1.44 Å and 1 Al at 1.92 Å. One Al lies on a 4-fold site of Si, with 4 N at 1.79 to 1.95 Å and 1 O at 1.92 Å. Those two atoms are 1.92 Å apart.", "relaxation_is_a_rough_one_from_an_extended_curve_in": "HSE06, DD-r²SCAN and HISS", "relaxation_energy_eV": {"HSE06": 0.65, "DD-r²SCAN": 0.8, "HISS": 0.85}, "phonon_energy_meV": {"HSE06": 56, "DD-r²SCAN": 59, "HISS": 59}, "Huang_Rhys_factor": {"HSE06": 9.5, "DD-r²SCAN": 12.0, "HISS": 12.0}}, {"charge": 0, "net_spin_μB": 1, "structure_in_HSE06": "One O lies between the sites, with 1 N at 1.43 Å and 1 Al at 2.00 Å. One Al lies on a 4-fold site of Si, with 4 N at 1.80 to 1.99 Å and 1 O at 2.00 Å. Those two atoms are 2.00 Å apart.", "relaxation_energy_eV": {"HSE06": 0.84, "DD-r²SCAN": 1.0, "HISS": 1.19}, "phonon_energy_meV": {"HSE06": 68, "DD-r²SCAN": 69, "HISS": 53}, "Huang_Rhys_factor": {"HSE06": 11.0, "DD-r²SCAN": 13.0, "HISS": 20.0}}], "electron_capture": {"reaction": "Al_Si–O_i(+1) + e⁻ → Al_Si–O_i(0)", "centre": "attractive", "energy_released_eV": {"HSE06": 5.71, "DD-r²SCAN": 6.34, "HISS": 6.28}, "barrier_rests_on_an_extended_curve_in": "HSE06 and DD-r²SCAN", "barrier_on_the_curves_eV": {"HSE06": "over 2.5", "DD-r²SCAN": "over 2.5", "HISS": "over 2.5"}, "Marcus's_barrier_eV": {"HSE06": "over 2.5", "DD-r²SCAN": "over 2.5", "HISS": "over 2.5"}, "emitted_light_eV": {"HSE06": 4.87, "DD-r²SCAN": 5.34, "HISS": 5.09}, "its_width_at_0_K_eV": {"HSE06": 0.64, "DD-r²SCAN": 0.67, "HISS": 0.5}, "doubts_on_the_cross_section": "In HSE06 the capture releases over three times its relaxation energy, where one vibration gives far too little, and other routes usually take over. An attractive centre often captures much faster through its hydrogen-like states.", "direct_multiphonon_cross_section_at_300_K_cm²": {"HSE06": "under 1e-24", "DD-r²SCAN": "under 1e-24"}, "in_HSE06": {"coupling_eV_per_u½Å": 0.0042, "coupling_taken_at": "Al_Si–O_i(+1)", "Sommerfeld_factor_at_300_K": 14.0}}, "hole_capture": {"reaction": "Al_Si–O_i(0) + h⁺ → Al_Si–O_i(+1)", "centre": "neutral", "energy_released_eV": {"HSE06": 0.06, "DD-r²SCAN": 0.61, "HISS": 0.34}, "barrier_rests_on_an_extended_curve_in": "HSE06, DD-r²SCAN and HISS", "barrier_on_the_curves_eV": {"DD-r²SCAN": 0.01}, "Marcus's_barrier_eV": {"HSE06": 0.16, "DD-r²SCAN": 0.02, "HISS": 0.11}, "absorbed_light_that_frees_the_carrier_eV": {"HSE06": 0.9, "DD-r²SCAN": 1.61, "HISS": 1.54}, "direct_multiphonon_cross_section_at_300_K_cm²": {"HSE06": 2.2e-16, "DD-r²SCAN": 2.7e-14}, "its_range_among_the_hybrids_in_decades": 2.1, "in_HSE06": {"coupling_eV_per_u½Å": 0.1, "coupling_taken_at": "Al_Si–O_i(+1)", "Sommerfeld_factor_at_300_K": 1.0, "coefficient_at_300_K_cm³_per_s": 2.6e-09, "cross_section_cm²": {"150 K": 1.4e-16, "450 K": 4.1e-16}, "its_activation_energy_near_300_K_eV": 0.04}}, "agreement_between_methods": {"the_level_lies": {"in the gap's lower half": "HSE06, DD-r²SCAN and HISS"}, "the_lower_barrier_on_the_curves_is": {"the hole's": "HSE06, DD-r²SCAN and HISS"}, "the_electron's_capture_is": {"inverted": "HSE06, DD-r²SCAN and HISS"}, "the_hole's_capture_is": {"not inverted": "HSE06, DD-r²SCAN and HISS"}, "range_of_λ_among_the_hybrids_as_percent_of_its_mean": 31}, "atoms_in_HSE06": {"orbital_that_takes_the_carrier": "By Löwdin's projections at x = 0.5 and one k-point, which can make like atoms differ, it has 46% on N4 (mostly p), 13% on N6 (mostly p) and 10% on N7 (mostly p), and 11% on the half of the atoms that is furthest from the defect.", "bonds_and_near_distances_that_change_most_Å_from_+1_to_0": ["Si1–N4 1.777 → 1.691", "Si2–N4 1.771 → 1.685", "O1–Al1 1.918 → 1.997", "N4–Al1 1.879 → 1.803", "N1–Al1 1.951 → 1.990", "Si1–N5 1.725 → 1.752"], "columns": "atom | place at x = 0, in Å from the defect's middle | move to x = 1, in Å | moments at x = 0 and 1, in μB | Bader charges likewise", "nearest_atoms": ["O1 | -0.59 -0.74 0.14 | 0.01 0.01 0.01 | 0.40 0.45 | -0.63 -0.58", "Al1 | 0.59 0.74 -0.14 | 0.07 0.06 0.01 | 0.03 0.01 | 2.52 2.52", "N1 | 0.76 -1.20 -0.05 | -0.01 0.01 0.00 | 0.04 0.06 | -1.50 -1.48", "N2 | -0.17 1.22 -1.68 | 0.01 -0.01 0.00 | 0.01 0.00 | -2.40 -2.40", "N3 | -0.18 1.16 1.47 | 0.00 -0.01 0.00 | 0.37 0.32 | -2.05 -2.10", "N4 | 2.37 1.34 -0.10 | 0.01 0.01 0.02 | 0.56 0.00 | -1.89 -2.40", "N5 | 0.90 3.71 -0.08 | 0.01 -0.01 0.00 | 0.00 0.00 | -2.39 -2.39", "Si1 | 2.52 3.12 -0.09 | 0.01 -0.08 0.00 | 0.03 0.00 | 3.19 3.19", "Si2 | 3.76 0.25 -0.09 | -0.07 0.05 0.00 | 0.03 0.00 | 3.19 3.19", "N6 | 2.29 1.31 -2.91 | 0.00 0.00 -0.11 | 0.12 0.00 | -2.29 -2.39", "N7 | 2.28 1.31 2.73 | 0.00 0.00 0.10 | 0.10 0.01 | -2.32 -2.39"]}, "curves_in_HSE06": {"columns": "x | Q in u½Å | the cell's energy in eV above its own minimum, of Al_Si–O_i(+1) | of Al_Si–O_i(0). Brackets mark a point that the curve leaves out, as one charge's electrons are changing their state there or before it, and a dash one that wasn't obtained.", "points": ["-2.34 | -2.56 | 2.595 | –", "-1.71 | -1.87 | 1.397 | –", "-1.13 | -1.23 | 0.603 | –", "-0.57 | -0.63 | 0.154 | (1.031)", "0.00 | 0.00 | 0.000 | 0.631", "0.25 | 0.27 | 0.027 | 0.360", "0.50 | 0.55 | 0.102 | 0.162", "0.75 | 0.82 | (0.201) | 0.041", "1.00 | 1.09 | (0.267) | 0.000", "1.46 | 1.60 | (0.429) | 0.147", "1.93 | 2.11 | (0.883) | 0.611", "2.39 | 2.62 | (1.669) | 1.413", "2.86 | 3.13 | (2.853) | 2.616"]}, "host_crystal": {"primitive_cell_Å": ["0.0000 0.0000 -2.9061", "3.8027 -6.5865 0.0000", "-7.6055 0.0000 0.0000"], "supercell_matrix": [[0, 2, 1], [0, 1, -1], [-4, -1, 0]], "nearest_image_Å": 13.2, "means_over_directions_in_r²SCAN": {"optical_permittivity": 4.02, "static_permittivity": 7.75, "mean_longitudinal_optical_phonon_meV": 130}, "masses_of_one_band_and_valley_in_HSE06": {"electron": {"density_of_states": 0.71, "harmonic_mean": 0.47}, "hole": {"density_of_states": 1.0, "harmonic_mean": 0.96}}}, "notes_on_the_results": {"notes_with_values_in_HSE06_unless_they_name_another_method": ["In HISS an atom ended over 0.25 Å from its start, so the values are for another structure than HSE06's.", "In r²SCAN a carrier spread over the cell on relaxing, so there are no values."]}, "run_times": ["HSE06 relaxation and search for lower electronic states in our DFT code, 3 runs (169 atoms): 22 to 28 s each on one H100.", "HSE06 in our DFT code: both charges' relaxations, the points of both curves, and the searches for lower electronic states (169 atoms): 161 s on one H100.", "HSE06 relaxation of the perfect supercell, and band edges in the primitive cell, in our DFT code (168 atoms): 12 s on one H200.", "HSE06 electron–phonon couplings with the band edges in our DFT code (169 atoms): 83 s on one H100.", "DD-r²SCAN in our DFT code: both charges' relaxations, the points of both curves, and the searches for lower electronic states (169 atoms): 244 s on one H100.", "DD-r²SCAN relaxation of the perfect supercell, and band edges in the primitive cell, in our DFT code (168 atoms): 16 s on one H200.", "HISS in our DFT code: both charges' relaxations, the points of both curves, and the searches for lower electronic states (169 atoms): 273 s on one H100.", "HISS relaxation of the perfect supercell, and band edges in the primitive cell, in our DFT code (168 atoms): 27 s on one H200.", "r²SCAN in our DFT code: both charges' relaxations, the points of both curves, and the searches for lower electronic states (169 atoms): 953 s on 32 vCPUs (Intel Xeon Platinum 8375C).", "r²SCAN relaxation of the perfect supercell, and band edges in the primitive cell, in our DFT code (168 atoms): 9 s on 32 vCPUs (AMD EPYC)."]}